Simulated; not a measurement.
{"formula": "Bi2Mo2O9", "space_group": "P2_1/c", "property": "relaxed structure and ground state", "method": {"name": "HSEsol", "program": "dft", "in_general": "The crystal is relaxed with density functional theory in a plane-wave PAW code, using HSEsol, a hybrid of PBEsol with a quarter of exact exchange at short range, with spin. DFT starts from a learned potential's guess (PET-MAD or PET-OMat) where that lies near the starting structure, and from the starting structure too where the guess goes far. A few collinear magnetic orders are tried wherever a moment survives, and the relaxation keeps the starting symmetry unless such an order lowers it. All this is at 0 K, for perfectly ordered crystals, without zero-point energy, spin–orbit coupling, a Hubbard U or long-range dispersion forces. Here r²SCAN relaxes each crystal first and searches its magnetic orders. HSEsol then relaxes it again on a coarser k-mesh, and its energy is corrected to the usual mesh by the change that r²SCAN shows between the two. In HSE06, where we tested it, that leaves an error of about 2 meV per atom in an insulator, and up to 20 in a metal. Where both functionals give a crystal no moments and a gap of over 0.15 eV, and r²SCAN shows that the coarser mesh displaces its structure, that is corrected in the same way.", "caveats": ["Spin–orbit coupling, which is left out, may narrow this gap. In our tests on 266 insulators with bismuth, pooled over methods from PBE and r²SCAN to hybrids and G₀W₀, it took 0.45 eV off the gap in the median, and up to 1.7.", "HSEsol keeps HSE06's screening length, which HSE06's authors chose partly by its agreement with 13 solids' measured band gaps, and this crystal may have been among them."]}, "values": {"volume_Å3_per_atom": 14.43, "density_g_per_cm3": 6.67, "formation_energy_eV_per_atom": -1.71, "band_gap_eV": 3.79, "least_direct_gap_eV": 3.83, "magnetic_order": "none"}, "structure": {"cell": {"a": 11.77, "b": 10.734, "c": 16.68, "beta": 134.58}, "sites": [["Bi", "4e", 0.0025, 0.1229, 0.2432], ["Bi", "4e", 0.3394, 0.6215, 0.2525], ["Bi", "4e", 0.3457, 0.6232, 0.6042], ["Bi", "4e", 0.3569, 0.1204, 0.5992], ["Mo", "4e", 0.0048, 0.6258, 0.9219], ["Mo", "4e", 0.0086, 0.6289, 0.5901], ["Mo", "4e", 0.3272, 0.6233, 0.917], ["Mo", "4e", 0.337, 0.1324, 0.9209], ["O", "4e", 0.0801, 0.2421, 0.6788], ["O", "4e", 0.0822, 0.5079, 0.8994], ["O", "4e", 0.0924, 0.0084, 0.9071], ["O", "4e", 0.0989, 0.7432, 0.6964], ["O", "4e", 0.1334, 0.2068, 0.0348], ["O", "4e", 0.1486, 0.0545, 0.5983], ["O", "4e", 0.1585, 0.5652, 0.6028], ["O", "4e", 0.1701, 0.6874, 0.0584], ["O", "4e", 0.2056, 0.5143, 0.8082], ["O", "4e", 0.2153, 0.2538, 0.898], ["O", "4e", 0.2185, 0.7439, 0.9091], ["O", "4e", 0.2247, 0.0123, 0.8224], ["O", "4e", 0.4282, 0.5449, 0.0428], ["O", "4e", 0.4424, 0.0675, 0.0561], ["O", "4e", 0.4547, 0.6916, 0.9071], ["O", "4e", 0.4585, 0.1859, 0.9049], ["O", "4e", 0.467, 0.7362, 0.7534], ["O", "4e", 0.4727, 0.008, 0.7472]], "relaxed_in": "HSEsol", "starting_structure": "a measured one from the Crystallography Open Database", "before_relaxation": {"space_group": "P2_1/c", "cell": {"a": 11.899, "b": 10.813, "c": 16.86, "beta": 134.76}, "sites": [["Bi", "4e", 0.0027, 0.1232, 0.2441], ["Bi", "4e", 0.3408, 0.6228, 0.253], ["Bi", "4e", 0.345, 0.6229, 0.6033], ["Bi", "4e", 0.3566, 0.1209, 0.6002], ["Mo", "4e", 0.0053, 0.625, 0.9216], ["Mo", "4e", 0.0079, 0.6272, 0.5893], ["Mo", "4e", 0.3301, 0.623, 0.9173], ["Mo", "4e", 0.3365, 0.1321, 0.9209], ["O", "4e", 0.075, 0.241, 0.674], ["O", "4e", 0.079, 0.505, 0.899], ["O", "4e", 0.091, 0.006, 0.907], ["O", "4e", 0.098, 0.74, 0.694], ["O", "4e", 0.137, 0.2, 0.038], ["O", "4e", 0.143, 0.056, 0.595], ["O", "4e", 0.158, 0.563, 0.605], ["O", "4e", 0.168, 0.687, 0.056], ["O", "4e", 0.211, 0.512, 0.808], ["O", "4e", 0.214, 0.249, 0.899], ["O", "4e", 0.22, 0.743, 0.909], ["O", "4e", 0.227, 0.011, 0.823], ["O", "4e", 0.432, 0.546, 0.044], ["O", "4e", 0.436, 0.066, 0.053], ["O", "4e", 0.449, 0.692, 0.903], ["O", "4e", 0.453, 0.187, 0.903], ["O", "4e", 0.467, 0.739, 0.752], ["O", "4e", 0.472, 0.007, 0.745]]}}, "measured": ["The calculation began from the structure of COD 1529758 (Chen and Sleight, Journal of Solid State Chemistry, 1986)."], "notes_on_the_results": {"notes": ["Relaxed Bi₂Mo₂O₉: space group P2_1/c, 104 atoms in the primitive cell, 14.43 Å³ per atom, 6.67 g/cm³", "Neighbours: Bi1 has 8 O at 2.33 to 2.52 Å [BiO₈ square antiprism]. Bi2 and Bi3 have 8 O at 2.13 to 2.83 Å. Bi4 has 8 O at 2.16 to 2.89 Å. Mo1, Mo2, Mo3 and Mo4 have 4 O at 1.72 to 1.79 Å [MoO₄ tetrahedron, angles 105 to 117°]. O1, O7, O9, O13 and O16 have 1 Mo at 1.73 to 1.76 Å and 1 Bi at 2.27 to 2.51 Å (Mo–O–Bi 134 to 145°). O2, O3, O10, O11, O14 and O15 have 1 Mo at 1.75 to 1.78 Å and 2 Bi (1 at 2.36 to 2.49 and 1 at 2.72 to 2.89 Å). O4, O6, O8 and O12 have 1 Mo at 1.75 to 1.79 Å and 2 Bi at 2.43 to 2.73 Å. O5 has 1 Mo at 1.72 Å and 1 Bi at 2.75 Å (Mo–O–Bi 131°). O17 and O18 have 3 Bi at 2.13 to 2.19 Å. The shortest Bi–Bi distance is 3.52 Å, Bi–Mo 3.75 Å and Mo–Mo 3.81 Å.", "Formation energy: −1.710 eV per atom, from rhombohedral Bi (space group R-3m), bcc Mo (space group Im-3m) and O₂ molecules.", "Magnetism: no moments.", "r²SCAN had relaxed the crystal to 14.84 Å³ per atom.", "Band gap (HSEsol): 3.79 eV, indirect, from the zone-boundary point k = (0, 0, 0.5) to Γ. At their nearest, the two edges' k-points lie 0.26 Å⁻¹ apart. The least direct gap is 3.83 eV, at a point near k = (0.09, 0, 0.23). Spin–orbit coupling, which is left out, may narrow this gap. In our tests on 266 insulators with bismuth, pooled over methods from PBE and r²SCAN to hybrids and G₀W₀, it took 0.45 eV off the gap in the median, and up to 1.7. On this structure r²SCAN's gap is 3.08 eV, and its least direct gap is 3.11 eV. Here k is in the reciprocal axes of the conventional cell."]}, "run_times": {"this_calculation": ["The learned potential PET-MAD, first guess at the structure, which DFT may not use (104 atoms): 50 s on 4 vCPUs (AMD EPYC).", "r²SCAN single point, 3 runs (104 atoms): from 40 s (8 k-points, spin-polarised) to 68 s (36 k-points) on 16 vCPUs (AMD EPYC), summing to 2.8 min.", "r²SCAN single point (104 atoms, 2 k-points): 34 s on 4 vCPUs (AMD EPYC).", "r²SCAN relaxation (104 atoms, 8 k-points, 7 steps): 48 s on 16 vCPUs (AMD EPYC).", "HSEsol relaxation (104 atoms, 2 k-points, 9 steps): 35 min on 32 vCPUs (AMD EPYC).", "r²SCAN single point with band energies, 4 runs (104 atoms, 8 k-points): from 40 s (bands at 10 k-points) to 1.8 min (bands at 45 k-points) on 16 vCPUs, summing to 4.5 min.", "HSEsol single point with band energies (104 atoms, 4 k-points, bands at 2 k-points): 44 min on 32 vCPUs (AMD EPYC).", "Together these used 44 vCPU-hours."]}}